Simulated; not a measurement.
{"formula": "La2Ir3ZnSb4", "space_group": "P-4m2", "property": "relaxed structure and formation energy", "method": {"name": "r²SCAN", "program": "our DFT code", "known_error": "On compounds other than oxides and halides in our tests, it missed measured formation enthalpies by 0.06 eV per atom and volumes by 1.6% on average. Its competing phases and elements may have used any of our builds. Put on one zero, their energies agreed within 0.13 meV per atom in nine of ten, but about one magnetic run in fifty ended in another state."}, "notes": ["A learned potential took the relaxation's first steps, and DFT finished it. No distortion of lower symmetry was looked for, except any that an order of spins or orbitals brings, so the crystal may be unstable against one.", "The values with spin–orbit coupling rest on a further run, with no atom moved. All the others leave it out. In our tests on six compounds, our DFT code and VASP differed by 0.01 eV per atom on average in the coupling's effect on the formation energy.", "The hull is built from a list of measured and predicted phases of these elements, in the same method. Most of those were relaxed by a learned potential and then loosely by DFT, which in a few left the potential's cell as it was.", "In our tests the cohesive energies of 22 transition metals missed by 0.4 eV per atom on average, and a compound carries its elements' errors in proportion.", "The states at the Fermi level are averaged over about 0.1 eV.", "A label such as Ir1 counts that element's sites, in the structure's order.", "Our list of phases has no other structure of this formula, so none was compared."], "structure": {"cell": {"a": 4.612, "c": 10.467}, "sites": [["La", "2g", 0, 0.5, 0.248], ["Ir", "1a", 0, 0, 0], ["Ir", "2g", 0, 0.5, 0.6186], ["Zn", "1b", 0.5, 0.5, 0], ["Sb", "1c", 0.5, 0.5, 0.5], ["Sb", "1d", 0, 0, 0.5], ["Sb", "2g", 0, 0.5, 0.867]], "relaxed_in": "r²SCAN", "before_relaxation": {"source": "a calculated one from the Alexandria database", "space_group": "P-4m2", "cell": {"a": 4.649, "c": 10.481}, "sites": [["La", "2g", 0, 0.5, 0.2478], ["Ir", "1a", 0, 0, 0], ["Ir", "2g", 0, 0.5, 0.619], ["Zn", "1b", 0.5, 0.5, 0], ["Sb", "1c", 0.5, 0.5, 0.5], ["Sb", "1d", 0, 0, 0.5], ["Sb", "2g", 0, 0.5, 0.8674]]}}, "values": {"formation_energy_eV_per_atom": -0.723, "energy_above_hull_meV_per_atom": 89, "cohesive_energy_eV_per_atom": 4.81, "band_gap_eV": 0.0, "states_at_fermi_level_per_eV_per_atom": 0.45, "unenhanced_sommerfeld_coefficient_mJ_per_K2_per_mol_of_atoms": 1.05, "density_g_per_cm3": 10.49, "volume_Å3_per_atom": 22.26, "magnetic_order": "none", "formation_energy_with_spin_orbit_eV_per_atom": -0.708, "band_gap_with_spin_orbit_eV": 0.0, "states_at_fermi_level_with_spin_orbit_per_eV_per_atom": 0.43, "dimensions_of_bonding": 3, "is_polar": false, "nearest_neighbours_Å": {"Ir–Sb": 2.6, "Zn–Sb": 2.69, "La–Ir": 3.47}, "neighbours": {"La": "6 Ir (2 at 3.47 and 4 at 3.55 Å), 2 Zn at 3.47 Å and 8 Sb (4 at 3.48 and 4 at 3.50 Å) [1 more Sb at 3.99 Å]", "Ir1": "4 Sb at 2.69 Å, 4 Zn at 3.26 Å and 4 La at 3.47 Å", "Ir2": "5 Sb (1 at 2.60 and 4 at 2.62 Å) and 4 La at 3.55 Å", "Zn": "4 Sb at 2.69 Å, 4 Ir at 3.26 Å and 4 La at 3.47 Å", "Sb1 and Sb2": "4 Ir at 2.62 Å, 4 Sb at 3.26 Å and 4 La at 3.50 Å", "Sb3": "3 Ir (1 at 2.60 and 2 at 2.69 Å), 2 Zn at 2.69 Å and 4 La at 3.48 Å [1 more La at 3.99 Å]"}, "lowest_mixture_of_other_formulas": [{"formula": "La2Ir3Sb4", "space_group": "Pnma", "share_of_atoms": 0.7, "formation_energy_eV_per_atom": -0.86, "structure_is_from": "the Materials Project"}, {"formula": "Ir4Zn9", "space_group": "I4/mmm", "share_of_atoms": 0.144, "formation_energy_eV_per_atom": -0.305, "structure_is_from": "our own calculations"}, {"formula": "LaSb", "space_group": "Fm-3m", "share_of_atoms": 0.089, "formation_energy_eV_per_atom": -1.534, "structure_is_from": "the Materials Project"}, {"formula": "IrSb2", "space_group": "P2_1/c", "share_of_atoms": 0.067, "formation_energy_eV_per_atom": -0.434, "structure_is_from": "the Materials Project"}], "energy_above_that_mixture_meV_per_atom": 89}, "notes_on_the_results": {"notes": ["The formation energy is relative to double hcp La, fcc Ir, hcp Zn and rhombohedral Sb.", "No lower state came from starting with parallel spins."]}, "run_times": {"relaxation_and_ground_state": ["The learned potential PET-MAD, first guess at the structure, which DFT may not use (10 atoms): 11 s on 4 vCPUs (Intel Xeon).", "Our DFT code, r²SCAN single point, 5 runs (10 atoms): from 14 s (144 k-points, light settings) to 27 s (144 k-points, spin-polarised, light settings) on 4 vCPUs (AMD EPYC), summing to 1.8 min.", "Our DFT code, r²SCAN relaxation (10 atoms, 192 k-points, 5 steps): 15 s on 16 vCPUs (AMD EPYC).", "Our DFT code, r²SCAN single point with band energies (10 atoms, 196 k-points, bands at 121 k-points): 16 s on 16 vCPUs (AMD EPYC).", "Our DFT code, r²SCAN single point with density of states (10 atoms, 147 k-points, 1,176-point k-mesh for the density of states): 20 s on 16 vCPUs (AMD EPYC).", "Our DFT code, r²SCAN+SOC single point with density of states (10 atoms, 147 k-points, 1,176-point k-mesh for the density of states): 51 s on 16 vCPUs (AMD EPYC).", "Together these used 35 vCPU-minutes."]}}